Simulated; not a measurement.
{"formula": "Mn2PdPt9", "space_group": "P4/mmm", "property": "orbital make-up of the electronic states", "method": {"name": "r²SCAN, with Löwdin's projections of the states", "program": "our DFT code", "known_error": "In our tests on 61 crystals, our DFT code and VASP agreed within 0.05 eV on a centre and 1 point on a share nine times in ten, but another choice of orbitals often changes a share by 10 to 60% of itself, and typically moves a centre by 0.1 eV, or by 0.3 for an early metal's d and 0.7 for a metal's p."}, "notes": ["Our DFT code projects the states on free atoms' orbitals, made orthogonal by Löwdin's method, and our own script averages over energy, so counts and shares are approximate.", "A shell's centre is the mean energy of the middle 80% of its filled states, over all its element's atoms, and its marks are the means around their 10% and 90% points. Its count includes its share of the bonds, so a formally empty shell has one too.", "Energies are from the Fermi level, and states are counted down to −12 eV. A shell may have gaps between its marks, so its centre is a mean and needn't be a level. Weight in a distant band can pull a mark far out, and the centre too.", "Densities of states are of both spins, and are converged to about 5%, except beside narrow peaks and in dips. Those at the Fermi level are averaged over about 0.1 eV, so beside a steep edge they take in its tail.", "The rest of the states lies in shells that aren't named, such as most elements' outer s, or in no orbital, as between the atoms. Most metals' empty p shells aren't projected on, so their neighbours' counts and shares take in part of that weight.", "These states are calculated without spin–orbit coupling, which would split Pt 5d.", "The remaining notes are on the crystal's structure and ground state.", "r²SCAN can give a metal moments that are too large, or that the real one lacks, and can choose the wrong order."], "structure": {"cell": {"a": 3.918, "c": 11.751}, "sites": [["Mn", "2g", 0, 0, 0.3328], ["Pd", "1a", 0, 0, 0], ["Pt", "1c", 0.5, 0.5, 0], ["Pt", "2e", 0, 0.5, 0.5], ["Pt", "2h", 0.5, 0.5, 0.3352], ["Pt", "4i", 0, 0.5, 0.1698]], "relaxed_in": "r²SCAN", "starting_structure": "a calculated one from the Alexandria database"}, "values": {"filled_shells": {"Mn 3d": {"electrons_per_atom": 5.5, "centre_eV": -2.96, "lower_mark_eV": -5.3, "upper_mark_eV": -1.0}, "Pd 4d": {"electrons_per_atom": 9.3, "centre_eV": -2.75, "lower_mark_eV": -5.5, "upper_mark_eV": -0.5}, "Pt 5d": {"electrons_per_atom": 9.0, "centre_eV": -3.44, "lower_mark_eV": -5.9, "upper_mark_eV": -0.9}}, "states_at_the_fermi_level_per_eV_per_atom": 0.78, "mean_states_per_eV_per_atom_in_ranges_from_the_fermi_level": {"−1.5 to 0 eV": 1.17, "−0.3 to 0 eV": 0.83, "0 to 0.3 eV": 0.83, "0 to 1.5 eV": 0.44}, "shares_at_the_fermi_level_percent": {"Pt 5d": 81, "Pd 4d": 7, "Mn 3d": 3, "the rest": 9}, "states_at_the_fermi_level_per_eV_per_atom_of_its_element": {"Mn 3d": 0.15, "Pd 4d": 0.66, "Pt 5d": 0.84}}, "ground_state": {"method": "r²SCAN", "program": "our DFT code", "energy_above_hull_meV_per_atom": 0, "magnetic_order": "antiferromagnetic"}, "notes_on_the_results": {"notes": ["Within 1.5 eV of the Fermi level the density of states, per eV and atom and averaged over about 0.1 eV, is highest (1.46) at −1.30 eV. Within 1.5 eV of the Fermi level it is lowest (0.16) at +1.25 eV."]}, "run_times": {"this_property": ["Our DFT code, r²SCAN single point with density of states (12 atoms, 243 k-points, 1,734-point k-mesh for the density of states, spin-polarised): 3.4 min on 16 vCPUs (Intel Xeon)."]}}